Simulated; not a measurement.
{"material": "amorphous Hf₅₃La₁₉Y₁₉Si₉ oxide", "family": "amorphous high-κ oxides", "design": {"base": "Hf", "second": "La", "second_percent": 19, "third": "Si", "third_percent": 9, "fourth": "Y", "fourth_percent": 19, "nitrogen": 0}, "nominal_atomic_percent": {"Hf": 18.86, "La": 6.76, "O": 64.41, "Si": 3.2, "Y": 6.76}, "method": "One cell of this glass, which learned potentials quenched from the melt and DFT then relaxed. One cell's values scatter about the glass's. Springs kept the hot anions from pairing. So fast a quench leaves more disorder than a real glass has, and the composition may really crystallise or unmix. VASP then calculated the cells in r²SCAN+rVV10 at one k-point, without spin. A learned potential proposes how the ions follow a strain or a field, and directions in which it slides are pinned. That can leave one cell's modulus a fifth too high. The moduli are Voigt's averages, an upper bound. Neighbours are counted within 1.32 times the cation's usual distance to its three nearest anions, and their means are over the cations. The mean bond length averages each kind of bond's median. The formation energy is from the elements' crystals and molecules, with no correction. The electrons' responses are plain r²SCAN's. The spectrum is of independent electrons on a finer mesh, with the empty bands raised by HSE06's shift. Tauc's line is fitted where α is 30,000 to 200,000 per cm, and no gap is given where it ends well below the cells' lowest transitions. The index is at 633 nm, from ε∞ in a finite field, with that spectrum's dispersion.", "check_against_measurements": {"summary": "Against measurements on dense films and bulk glasses of oxides and oxynitrides, this method's mean error, and its root-mean-square error in a change, were: density 1% low and 5% (45 cases); Young's modulus 18% low and 21% (29 cases); index 1% high and 3% (34 cases); dielectric constant κ 3% low and 37% (76 cases); Tauc gap 13% low and 23% (31 cases, and 1 with no value). Over amorphous materials of all sorts, they were 1% high and 2% for 50 bond lengths, and 1% high and 13% for 53 coordination numbers. No formation energy or thermal conductivity was compared.", "properties": {"density": {"bar": "met", "least_change_taken_as_resolved": "12%"}, "Young's modulus": {"bar": "missed, with an error in a change of 21% (23% among films), against a bar of 11% and 64% for predicting no change", "least_change_taken_as_resolved": "26%"}, "refractive index": {"bar": "missed, with an error in a change of 4.1% among films, against a bar of 3.5% and 19% for predicting no change", "least_change_taken_as_resolved": "7%"}, "dielectric constant κ": {"bar": "missed, with an error in a change of 37% (45% among films), against a bar of 15% and 90% for predicting no change", "least_change_taken_as_resolved": "57%"}, "Tauc gap": {"bar": "missed, with an error in a change of 23%, against a bar of 9% and 39% for predicting no change", "least_change_taken_as_resolved": "26%"}, "mean bond length": {"bar": "missed, with an error in a change of 2.7% among films, against a bar of 2% and 22% for predicting no change", "least_change_taken_as_resolved": "4%"}, "mean coordination number": {"bar": "missed, with an error in a change of 13% (15% among films), against a bar of 10% and 69% for predicting no change", "least_change_taken_as_resolved": "17%"}}}, "atoms_in_the_cell": {"Hf": 19, "La": 6, "O": 64, "Si": 4, "Y": 6}, "density_g_per_cm3": 7.445, "youngs_modulus_gpa": 113.49, "mean_coordination": 6.229, "mean_bond_length_angstrom": 2.196, "formation_energy_ev_per_atom": -3.684, "static_dielectric_constant": 18.539, "refractive_index": 2.008, "tauc_gap_ev": 5.578, "bulk_modulus_gpa": 105.649, "shear_modulus_gpa": 42.957, "electronic_dielectric_constant": 3.926, "hse06_gap_between_levels_at_gamma_ev": 5.315, "failures": [], "structure_from_the_learned_potential": {"cubic_cell_side_angstrom": 11.0, "positions_angstrom": {"Hf": [[5.144, 6.287, 3.437], [3.846, 3.384, 2.399], [8.206, 8.401, 8.333], [6.563, 9.326, 5.057], [1.578, 5.752, 1.602], [9.449, 6.055, 0.391], [7.723, 1.823, 4.953], [9.403, 0.412, 8.407], [9.969, 9.911, 4.258], [4.227, 0.791, 4.236], [5.314, 9.503, 1.811], [8.045, 7.658, 2.708], [4.723, 3.623, 5.557], [1.624, 0.882, 6.039], [10.406, 2.894, 10.873], [7.1, 4.106, 1.868], [10.065, 5.841, 8.087], [10.189, 3.09, 6.906], [3.469, 8.908, 6.767]], "La": [[7.956, 5.369, 5.493], [2.509, 4.128, 9.484], [8.46, 0.687, 1.609], [1.583, 5.488, 5.765], [5.445, 6.519, 10.744], [10.876, 3.217, 3.403]], "O": [[9.763, 4.791, 9.87], [8.378, 2.89, 0.466], [3.78, 7.072, 7.887], [1.757, 9.133, 3.283], [4.539, 8.629, 3.706], [3.757, 4.726, 4.054], [2.834, 6.169, 10.689], [7.112, 9.593, 2.818], [3.497, 4.513, 7.177], [7.39, 5.244, 0.009], [9.536, 2.377, 8.979], [8.54, 5.629, 2.27], [10.304, 10.123, 2.231], [6.523, 8.108, 9.311], [10.75, 1.79, 1.576], [9.175, 3.279, 5.031], [1.229, 2.384, 10.161], [1.685, 10.073, 0.419], [9.49, 7.382, 9.52], [6.506, 4.847, 3.73], [9.954, 9.496, 7.677], [0.549, 7.233, 7.509], [6.121, 0.31, 4.793], [6.078, 0.052, 0.482], [8.5, 6.943, 7.113], [8.714, 7.972, 0.868], [10.395, 5.213, 6.074], [7.723, 2.542, 2.969], [9.603, 7.977, 3.825], [5.985, 7.429, 1.89], [5.112, 2.538, 3.838], [2.581, 1.927, 3.149], [2.825, 7.568, 5.228], [10.828, 4.55, 1.112], [5.403, 5.688, 6.098], [8.358, 9.564, 5.601], [5.124, 5.01, 1.733], [0.853, 9.16, 9.283], [5.468, 9.18, 6.743], [8.95, 1.39, 6.642], [5.325, 2.601, 1.081], [3.28, 10.555, 5.529], [0.653, 4.402, 8.082], [3.995, 10.845, 2.465], [0.806, 2.763, 5.662], [6.259, 1.903, 9.645], [3.087, 6.937, 2.596], [8.887, 0.519, 3.899], [5.453, 5.106, 8.783], [0.573, 0.956, 7.759], [1.415, 9.583, 6.736], [9.858, 0.085, 10.372], [0.545, 0.226, 4.536], [3.415, 9.755, 8.635], [0.375, 7.095, 0.637], [6.774, 7.354, 4.394], [7.662, 10.42, 8.55], [6.538, 3.088, 6.08], [3.907, 1.052, 10.287], [2.484, 4.029, 1.114], [1.03, 5.223, 3.457], [4.548, 8.841, 0.061], [8.635, 4.357, 7.591], [3.458, 2.025, 5.867]], "Si": [[5.351, 1.474, 10.905], [4.622, 5.717, 7.523], [0.43, 8.825, 7.755], [2.921, 8.172, 3.698]], "Y": [[1.885, 0.361, 9.637], [10.521, 9.156, 0.246], [5.565, 10.068, 9.276], [2.578, 8.268, 10.297], [7.564, 3.651, 9.377], [1.479, 0.088, 2.34]]}}, "structure_relaxed_by_dft": {"cubic_cell_side_angstrom": 10.955, "positions_angstrom": {"Hf": [[5.098, 6.28, 3.43], [3.828, 3.388, 2.398], [8.162, 8.376, 8.267], [6.537, 9.296, 5.027], [1.551, 5.711, 1.581], [9.386, 6.027, 0.392], [7.706, 1.798, 4.947], [9.372, 0.414, 8.363], [9.98, 9.85, 4.252], [4.215, 0.802, 4.212], [5.28, 9.461, 1.782], [8.007, 7.636, 2.698], [4.756, 3.631, 5.524], [1.643, 0.901, 6.01], [10.328, 2.874, 10.826], [7.05, 4.072, 1.867], [10.033, 5.824, 8.061], [10.168, 3.079, 6.889], [3.462, 8.882, 6.741]], "La": [[7.97, 5.352, 5.441], [2.543, 4.045, 9.469], [8.423, 0.663, 1.622], [1.601, 5.436, 5.74], [5.425, 6.498, 10.697], [10.846, 3.16, 3.401]], "O": [[9.704, 4.765, 9.83], [8.312, 2.854, 0.456], [3.793, 7.059, 7.903], [1.683, 9.11, 3.354], [4.51, 8.605, 3.681], [3.726, 4.72, 4.047], [2.823, 6.1, 10.655], [7.072, 9.577, 2.803], [3.504, 4.49, 7.146], [7.356, 5.21, 0.024], [9.479, 2.372, 8.932], [8.473, 5.617, 2.288], [10.257, 10.045, 2.228], [6.491, 8.077, 9.267], [10.711, 1.749, 1.568], [9.161, 3.26, 5.017], [1.188, 2.368, 10.115], [1.68, 9.987, 0.43], [9.444, 7.362, 9.472], [6.43, 4.804, 3.748], [9.914, 9.456, 7.631], [0.582, 7.197, 7.475], [6.105, 0.325, 4.779], [6.027, 0.058, 0.47], [8.493, 6.915, 7.059], [8.664, 7.947, 0.853], [10.367, 5.185, 6.054], [7.724, 2.531, 2.974], [9.563, 7.921, 3.831], [5.96, 7.416, 1.879], [5.113, 2.54, 3.797], [2.575, 1.921, 3.162], [2.849, 7.517, 5.215], [10.755, 4.524, 1.115], [5.41, 5.683, 6.092], [8.328, 9.514, 5.595], [5.086, 5.005, 1.737], [0.847, 9.132, 9.228], [5.459, 9.165, 6.732], [8.921, 1.372, 6.609], [5.331, 2.619, 1.066], [3.295, 10.522, 5.514], [0.652, 4.382, 8.072], [3.963, 10.798, 2.444], [0.849, 2.787, 5.654], [6.203, 1.867, 9.556], [3.043, 6.938, 2.563], [8.868, 0.487, 3.902], [5.446, 5.052, 8.763], [0.565, 0.967, 7.714], [1.399, 9.556, 6.661], [9.864, 0.111, 10.327], [0.545, 0.296, 4.501], [3.382, 9.748, 8.587], [0.362, 7.054, 0.611], [6.735, 7.331, 4.369], [7.634, 10.386, 8.525], [6.546, 3.06, 6.09], [3.831, 1.132, 10.275], [2.452, 3.976, 1.111], [1.044, 5.179, 3.439], [4.505, 8.8, 0.038], [8.61, 4.344, 7.555], [3.486, 2.035, 5.841]], "Si": [[5.312, 1.484, 10.848], [4.616, 5.696, 7.512], [0.434, 8.791, 7.699], [2.885, 8.153, 3.691]], "Y": [[1.839, 0.35, 9.624], [10.471, 9.105, 0.227], [5.539, 10.044, 9.205], [2.554, 8.195, 10.223], [7.494, 3.633, 9.304], [1.469, 0.096, 2.318]]}}, "run_times": ["melt and quench on the learned potential PET-MAD-S 1.6 (with VASP's single points, to correct its pressure), 6 runs (99 to 101 atoms): 6,618 to 9,684 s each on 4 vCPUs (AMD EPYC).", "r²SCAN+rVV10 relaxation in VASP, 6 runs (99 to 101 atoms): 591 to 2,462 s each on 16 vCPUs (AMD EPYC).", "r²SCAN response to a field in VASP, 4 runs (99 to 101 atoms): 1,670 to 2,593 s each on 16 vCPUs (AMD EPYC, Intel Xeon).", "r²SCAN+rVV10 force constants in VASP, 4 runs (99 to 101 atoms): 773 to 1,478 s each on 16 vCPUs (AMD EPYC, Intel Xeon).", "r²SCAN+rVV10 elastic constants in VASP, with no result: 1,871 s on 16 vCPUs (Intel Xeon).", "HSE06 levels in VASP, 4 runs (99 to 101 atoms): 230 to 566 s each on 16 vCPUs (AMD EPYC, Intel Xeon).", "r²SCAN optical spectrum in VASP, 4 runs (99 to 101 atoms): 809 to 1,295 s each on 16 vCPUs (AMD EPYC).", "r²SCAN+rVV10 elastic constants in VASP, 5 runs (99 to 101 atoms): 1,242 to 2,901 s each on 16 vCPUs (AMD EPYC, Intel Xeon)."]}